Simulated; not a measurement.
{"title": "A matched pair for the selective deposition of HfO₂: HfI₄, with no inhibitor, on TaN(100) and on SiO₂", "precursor": "HfI₄ [hafnium tetraiodide]", "series": ["Selective deposition: HfI₄ [hafnium tetraiodide], with no inhibitor, on two surfaces. The first is each member in turn, and the second is amorphous SiO₂ with 4.1 OH per nm²", "Selective deposition: each precursor, with no inhibitor, on two surfaces. The first is bare cubic TaN(100), distorted, and the second is amorphous SiO₂ with 4.1 OH per nm²"], "method": "Plane-wave PAW DFT, on periodic slabs. Learned potentials quenched any glass and proposed the poses and paths, and r²SCAN+rVV10 refined the lowest, so it gives the structures, bond lengths and charges. The other functionals' energies are single points on those structures, with hybrids only where the slab has a gap. A lower pose or path may exist, and only a few sorts of first reaction were searched.", "known_errors": "Such calculations failed our test of whether they predict a measured selectivity. A kinetic rule, which we fixed beforehand, turned their energies into a call of growth on one surface, on the other, or with no selectivity. It was right for 22 of 50 published cases (44%), where always saying “no selectivity” is right for 25. Of the 25 selective cases it got 6 and had 3 backwards, and it called 9 of the other 25 selective. Where all the functionals agreed it was right for 19 of 38. On 24 further cases it got 11, as does that same guess. This tests the slabs, the energies and that rule together, and says nothing of any one energy's accuracy. The simpler comparisons of rates that are given here weren't tested themselves, and neither they nor the methods' agreement should be read as a forecast of whether or where a film grows. Each surface is one small, ideal patch, which is taken to stay as it is. A rate is that of the most reactive site that was found, however scarce, so a face with few such sites can seem as reactive as one with many. Steps, grain boundaries, dirt, later reactions, the precursor's decomposition in the gas and the growth of nuclei are left out, so a ratio of first steps' rates isn't a film's selectivity. This method's transition states missed our check against measurements: r²SCAN+rVV10 put 18 of 19, mostly of small molecules on silicon and metals, lower against the gas than experiments do, and was off by 0.38 eV on average (76% of their mean size, or 3.7 decades in a rate at 250 °C), and rev-vdW-DF2 by 0.30 eV (59%). A second check judged r²SCAN+rVV10's mean errors by pass marks that we fixed beforehand. Its measurements are mostly of small molecules, and its desorptions mostly of weakly bound ones, near 200 K. The 55 free-energy barriers to desorption from metals were 22% off, mostly too high, which passes, but is no better than guessing one value for all (rev-vdW-DF2 was 30% off, mostly too low, and misses). Without Au and Ag r²SCAN+rVV10's error is 32%, which would miss. The 31 on bare oxides and graphite were 18% off, which passes (rev-vdW-DF2 was 29% off, and misses). The 20 prefactors of desorption were 1.5 decades off, mostly too high, which only just passes, but is no better than guessing one value for all. The 16 free-energy barriers to a first reaction on metals were 26% off, mostly too low, which misses (rev-vdW-DF2 was 26% off, mostly too low, and misses). The 14 free-energy barriers to a layer's decomposition on metals were 51% off, mostly too high, which misses, and is no better than guessing one value for all (rev-vdW-DF2 was 50% off, and misses). The worst was four times too high, in a perfect layer that left its fragments no free site, and 3 more layers gave no value. The 10 chances that a precursor reacts at a collision were 4.2 decades off, too high in 8, which misses, and is no better than guessing one value for all (rev-vdW-DF2 was 4.0 decades off, too high in 8, and misses). About half of those references are our estimates from the dose that saturates a face, whereas the calculation is for its best site. The 12 chances that H₂ or CH₄ reacts at a collision with a metal were 1.6 decades off, too high in 12, which passes (rev-vdW-DF2 was 1.0 decades off, too high in 10, and passes). The 43 full layers' densities were 27% off, which misses. On metals the outcome was right for 42 of 43 molecules that react on heating, and 18 of 27 that leave whole, which misses. Another 5 of its slowest cases hadn't ended. No rate was checked for a precursor of Mo, Ru or Hf, on a native oxide, or for any precursor on a layer. The TaN(100) slab isn't in its lowest form. The values here count from the slab as it was prepared, unless they say otherwise. We didn't test whether a state has taken a lower form. Our TaN(100) has only three planes, which may be too few. The SiO₂ slab isn't in its lowest form. The values here count from the slab as it was prepared, unless they say otherwise.", "definitions": "Energies are electronic ones, in eV, with no zero-point term. A binding energy, a top and a reaction energy count from the surface and the molecule apart, and are negative where they lie lower. A reaction's top is its highest saddle, or what stands in for one, and its products may lie higher still. Its barrier is that top above the whole molecule's bound state, as it's given. No barrier was searched between that state and the gas or a path's start, so the desorption barrier is taken as the binding's size. A reaction's values are those of the site where its path was followed, and its product may lie lower at another. A table of the fastest reaction's rates takes each method's own fastest at each temperature. A star marks what is bound to the surface, and ·H a molecule or ligand that has taken up a hydrogen.", "rates": {"about": "Rates are by transition-state theory, from each named method's energies on r²SCAN+rVV10's structures, with a value for each temperature. The spread is the range of the methods' logarithms. rev-vdW-DF2 and optB88-vdW are close kin, so their agreement shows little. Gases are ideal, with their translation, rigid rotation, symmetry number and spin. Calculated vibrations are r²SCAN+rVV10's harmonic ones, of the whole molecule and of the surface's light atoms that it engages. A small imaginary one counts as real, and any under 50 cm⁻¹ is raised to that. Every site is taken to cover 0.2 nm², to match the calculated one, to ignore its neighbours and to trap each molecule that strikes it while it's empty. Desorption follows from that by detailed balance. “At once” marks a constant over kT/h, about 10¹³ s⁻¹, where this theory fails and no spread is given. A reaction's rate is how fast an unreacted site is converted for good, if that were its only reaction. A product can fall back until its by-product leaves, or until a further step uses it up, which is assumed to take a second. Only the time that a site spends unreacted is counted, so a rate can exceed that step's. The rate includes the wait for a molecule, so it can't exceed the collisions, and methods that all reach that limit may still differ on the barrier. Tunnelling, other conformers and a weakly bound molecule's free gliding are left out, so the spread isn't the whole error. These are single steps on an ideal face, and not rates of growth.", "celsius": [150, 250, 350], "pressures_Pa": {"precursor": 10}}, "surfaces": {"TaN(100)": {"is": "bare cubic TaN(100), distorted", "note": "Real cubic TaN has vacancies. This perfect, thin slab distorts, which lifts one top N in four and lowers the energy by about 0.17 eV for each top Ta. That pattern is this cell's, not a measured one, and an adsorbate can change it.", "work_function_eV": {"r²SCAN+rVV10": 3.34}}, "SiO₂": {"is": "amorphous SiO₂ with 4.1 OH per nm²", "note": "This is one patch of 1.5 nm² of one glass, whose sites differ from each other and from other patches'. It has strained small rings, and hollows about 5 Å deep.", "its_form_here": "These are the values of another form of the surface, 0.02 eV below the prepared one in r²SCAN+rVV10, to which it relaxed once a molecule was taken off.", "slab's_band_edges_from_the_vacuum_eV": {"r²SCAN+rVV10": {"highest_filled": -7.92, "lowest_empty": -1.74}, "HSE06-D3(BJ)": {"highest_filled": -8.86, "lowest_empty": -1.55}}}}, "precursor_on_the_clean_surfaces": {"SiO₂": {"cell": "1.45 nm², 101 atoms before the gas, 1×1 k-points and 540 eV", "whole_molecule": {"held_by": "2 bonds between its Hf and the face's O and 1 hydrogen bond between its I and the face's H", "shortest_distances_Å": {"its Hf to the face's O": 2.27, "its I to the face's H": 2.64}, "its_most_stretched_bond": "Hf–I, by 6%", "bader_charge_of_the_bound_molecule_e": -0.02, "binding_energy_eV": {"r²SCAN+rVV10": -1.35, "rev-vdW-DF2": -1.09, "optB88-vdW": -1.35, "HSE06-D3(BJ)": -1.64, "ωB97M-V": -1.52, "spread": "0.55 eV (41%)"}, "vibrations": "calculated", "desorption": {"log10_prefactor_per_second_at_250_C": 18.6, "log10_rate_constant_per_second": {"r²SCAN+rVV10": [3.4, 6.3, 8.3], "rev-vdW-DF2": [6.5, 8.8, 10.4], "optB88-vdW": [3.4, 6.3, 8.3], "HSE06-D3(BJ)": [0.0, 3.5, 5.9], "ωB97M-V": [1.4, 4.7, 6.9], "spread": [6.5, 5.3, 4.5]}}}, "fastest_reaction_by_r²SCAN+rVV10_at_250_C": {"equation": "O–H* + HfI₄ → O–HfI₃* + HI", "sort": "exchange of its I with the face's O–H", "lengths_at_its_top_Å": {"O–H, parting": 1.35, "H–I, forming": 1.8, "Hf–O, forming": 2.02}, "reaction_energy_with_the_by_product_in_the_gas_eV": {"r²SCAN+rVV10": -0.58, "rev-vdW-DF2": -0.41, "optB88-vdW": -0.64, "ωB97M-V": -0.8}, "the_same_with_the_product_settled_to_a_lower_form_which_the_rates_do_not_use_eV": {"r²SCAN+rVV10": -0.7, "rev-vdW-DF2": -0.58, "optB88-vdW": -0.75, "HSE06-D3(BJ)": -0.79, "ωB97M-V": -0.87, "spread": "0.29 eV (41%)"}, "desorption_barrier_of_the_by_product_eV": {"r²SCAN+rVV10": 0.32, "rev-vdW-DF2": 0.29, "optB88-vdW": 0.37, "HSE06-D3(BJ)": 0.41, "ωB97M-V": 0.3, "spread": "0.12 eV (38%)"}, "vibrations": "calculated", "log10_prefactor_per_second_at_250_C": 13.8}}}, "comparison": {"about": "These are calculated steps on ideal slabs, and no forecast of whether or where a film grows, even where the methods agree. A rule that we built on such steps called 22 of 50 published cases of selective deposition rightly (44%), where always saying “no selectivity” gets 25. What follows comes from the same states as the rates above. The precursor's uptake is how often an empty site gains it for at least a second. Where the bound molecule stays that long, every collision is assumed to count, less any that a calculated saddle before that state turns back. Otherwise it's the collisions times the chance of its likeliest reaction that leaves its central atom there. It has a range where a product can fall back or carry that atom off, or where the whole molecule, if it ignored its neighbours, would fill most sites but leaves within a second, as the further step that uses that state up takes a second or no time. Where r²SCAN+rVV10 has a by-product leave within that second, its calculated exit is the further step, and gives no range.", "log10_of_the_precursor's_uptake_on_TaN(100)_over_that_on_SiO₂": {"r²SCAN+rVV10": [0.0, 0.0, 0.0], "rev-vdW-DF2": [0.0, 0.0, 0.2], "optB88-vdW": [0.0, 0.0, 0.0], "spread": [0.0, 0.0, 0.2]}, "at_250_C": "By r²SCAN+rVV10, on TaN(100) the precursor binds by 4.5 eV and stays, and is assumed to be taken up at every collision, which is an upper limit, as any barrier on its way in is left out. On SiO₂ the precursor is taken up by reacting (O–H* + HfI₄ → O–HfI₃* + HI), at about 10^4 s⁻¹. Its calculated uptake is within tenfold on the two by all 3 methods. It's over 1 s⁻¹ on both by all 3 methods."}, "run_times": {"about": "Measured hours of all the calculations that this pair draws on, most of which other records share. A card is a GPU.", "programs": ["dft", "dft", "PET-MAD-S 1.6.0", "simple-dftd3 1.7"], "r²SCAN+rVV10": {"core_hours": 361.64}, "rev-vdW-DF2": {"core_hours": 29.08}, "optB88-vdW": {"core_hours": 25.38}, "HSE06-D3(BJ)": {"core_hours": 0.84, "card_hours": 0.03}, "ωB97M-V": {"core_hours": 6.67, "card_hours": 0.06}, "searches, and other runs": {"core_hours": 98.05, "card_hours": 0.03}}}